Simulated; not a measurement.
{"material": "ZnO with Al on 8.33% of the cation sites and compensating vacancies on 4.17% of the cation sites, stress-free", "series": ["ZnO with 2n Al on cation sites and n cation vacancies, in a cell of 48 formula units, stress-free: the number n changes", "ZnO with 4 X on cation sites and 2 cation vacancies, in a cell of 48 formula units, stress-free: the element X changes"], "method": "Plane-wave PAW DFT in our DFT code, with static nuclei, in a neutral periodic cell of 48 formula units, Zn42Al4O48. Structures were searched with the learned potential PET-MAD, which also proposed the steps, and relaxed on r²SCAN+rVV10's forces at the k-point (¼, ¼, ¼). Values in r²SCAN, PBEsol and LDA are each relaxed again in that functional, on its own lattice, and HSE06's are single points on the r²SCAN+rVV10 structures. Energies, gaps and charges are taken on four k-points that include Γ, after a search for lower electronic states, which also tries spin in the main method, and in the others if the gap is narrow. A gap is between the last filled and the first empty level there, a defect's included. The smooth cutoff is centred at 570 eV, or 510 eV in HSE06. The cell's size and c/a are free, and it keeps its hexagonal or cubic shape. The cations are in one fixed quasi-random arrangement. Coordinations are Hoppe's effective ones, with their weighted bond lengths. PET-MAD tried each compensating vacancy or guest anion on each site in turn, separately in each stress-free phase. The layered structure is the wurtzite's own cell, relaxed with each column's mean buckling held at zero, so it needn't be a minimum. Rock salt and zinc blende have a quasi-random arrangement of their own. Two cells' levels are lined up by the mean electrostatic potential at their O atoms. There is no vibrational, surface or interface energy.", "known_errors": ["The checks against measurements give mean differences, for r²SCAN+rVV10 unless another method is named. Our marks were set beforehand. A value's is in brackets, and changes between compositions or stresses have to be within 50% of their size, with 80% going the right way.", "The lattice constant a, against AlScN and GaScN films: 0.8% off on 13 values (mark 1%); the changes are 31% off; 9 of 9 go the right way. This met our marks.", "The ratio c/a, against AlScN, AlBN, GaScN and ZnMgO films: 0.9% off on 20 values (mark 1.5%); the changes are 33% off; 12 of 12 go the right way. This met our marks.", "The HSE06 gap, against AlScN, AlBN, AlYN and ZnMgO films: 12% off on 13 values (mark 10%); the changes are 39% off; 7 of 8 go the right way. This missed our marks.", "The dopant's share past which rock salt is lower than wurtzite, against where it first appears in films: 33% off on 4 values (mark 25%). This missed our marks. It's 49% against 35 to 40% in AlScN, 37% against 58% in ZnMgO, and 19% against 30% in AlCrN.", "Other dopants weren't checked, nor the effects of vacancies or strain.", "VASP's r²SCAN+rVV10 differs by 1% on 7 energies (of 339 meV per formula unit on average).", "In undoped crystals, on 33 energies (of 350 meV per formula unit on average), the differences from the RPA are 3% for r²SCAN+rVV10, 5% for r²SCAN, 9% for PBEsol, 6% for LDA and 4% for HSE06.", "A doped cell's stress-free phases are searched twice, the second time harder. So a lower form may remain.", "Another quasi-random arrangement of the dopants changed 36 energies between phases by 5% on average, and 27 meV per formula unit at most."], "energy_over_the_wurtzite_phase_meV_per_formula_unit": {"layered hexagonal (held flat)": {"r²SCAN+rVV10": 82.2, "r²SCAN": 93.4, "PBEsol": 91.5, "LDA": 90.5, "HSE06": 103.7, "methods_agree_on_the_sign": "yes"}, "rock salt": {"r²SCAN+rVV10": 99.8, "r²SCAN": 150.6, "PBEsol": 156.6, "LDA": 142.9, "HSE06": 201.0, "methods_agree_on_the_sign": "yes"}, "zinc blende": {"r²SCAN+rVV10": 22.1, "r²SCAN": 22.6, "PBEsol": 17.9, "LDA": 17.4, "HSE06": 27.9, "methods_agree_on_the_sign": "yes"}}, "lowest_of_these": {"r²SCAN+rVV10": "wurtzite", "r²SCAN": "wurtzite", "PBEsol": "wurtzite", "LDA": "wurtzite", "HSE06": "wurtzite"}, "changes": {"from": "ZnO, stress-free", "the layered hexagonal (held flat) phase's energy over the wurtzite phase's, in meV per formula unit": {"r²SCAN+rVV10": -25.4, "r²SCAN": -25.4, "PBEsol": -30.2, "LDA": -33.9, "HSE06": -27.5, "methods_agree_on_the_sign": "yes"}, "the rock salt phase's energy over the wurtzite phase's, in meV per formula unit": {"r²SCAN+rVV10": -51.9, "r²SCAN": -55.3, "PBEsol": -67.6, "LDA": -73.8, "HSE06": -62.4, "methods_agree_on_the_sign": "yes"}, "the zinc blende phase's energy over the wurtzite phase's, in meV per formula unit": {"r²SCAN+rVV10": 4.7, "r²SCAN": 4.6, "PBEsol": 3.9, "LDA": 4.2, "HSE06": 5.0, "methods_agree_on_the_sign": "yes"}, "the wurtzite phase's gap, in eV": {"r²SCAN+rVV10": 0.0, "r²SCAN": -0.02, "PBEsol": -0.01, "LDA": 0.0, "HSE06": -0.09, "methods_agree_on_the_sign": "too close to tell"}, "the wurtzite phase's last filled and first empty levels, in eV": {"HSE06": [0.25, 0.16]}}, "phases": {"wurtzite": {"search": "PET-MAD relaxed 171 starts, of which 168 kept this phase, and r²SCAN+rVV10 refined 18.", "r²SCAN+rVV10": {"a_A": 3.215, "c_A": 5.15, "c_over_a": 1.602, "mean_u": 0.3813, "least_and_most_buckling_of_a_column_A": [0.45, 0.72], "volume_per_cation_site_A3": 23.05, "by_element": {"Zn": {"coordination": 4.0, "bond_A": 1.964, "bader_charge_e": 1.29}, "Al": {"coordination": 3.9, "bond_A": 1.777, "bader_charge_e": 2.56}, "O": {"coordination": 3.7, "bond_A": 1.938, "bader_charge_e": -1.34}}}, "r²SCAN": {"a_A": 3.225, "c_A": 5.168}, "PBEsol": {"a_A": 3.219, "c_A": 5.171}, "LDA": {"a_A": 3.179, "c_A": 5.112}, "gap_eV": {"r²SCAN+rVV10": 1.21, "r²SCAN": 1.24, "PBEsol": 0.71, "LDA": 0.81, "HSE06": 2.48}, "lowest_sites_found": [{"what": "cation vacancy", "bonded_sites": ["O", "O", "O", "O"], "nearest_dopant_A": 3.2, "nearest_vacancy_A": 5.6}, {"what": "cation vacancy", "bonded_sites": ["O", "O", "O", "O"], "nearest_dopant_A": 3.2, "nearest_vacancy_A": 5.6}]}, "layered hexagonal (held flat)": {"r²SCAN+rVV10": {"a_A": 3.399, "c_A": 4.397, "c_over_a": 1.294, "mean_u": 0.5, "least_and_most_buckling_of_a_column_A": [0.0, 0.0], "volume_per_cation_site_A3": 21.99, "by_element": {"Zn": {"coordination": 4.4, "bond_A": 2.017, "bader_charge_e": 1.31}, "Al": {"coordination": 4.5, "bond_A": 1.846, "bader_charge_e": 2.58}, "O": {"coordination": 4.2, "bond_A": 1.994, "bader_charge_e": -1.36}}}, "r²SCAN": {"a_A": 3.405, "c_A": 4.42}, "PBEsol": {"a_A": 3.399, "c_A": 4.434}, "LDA": {"a_A": 3.36, "c_A": 4.374}, "gap_eV": {"r²SCAN+rVV10": 1.5, "r²SCAN": 1.55, "PBEsol": 1.0, "LDA": 1.12, "HSE06": 2.78}, "last_filled_and_first_empty_levels'_shifts_from_the_wurtzite_phase_eV": {"HSE06": [-0.23, 0.07]}}, "rock salt": {"search": "PET-MAD relaxed 171 starts, of which 171 kept this phase, and r²SCAN+rVV10 refined 18.", "r²SCAN+rVV10": {"a_A": 4.229, "volume_per_cation_site_A3": 18.91, "by_element": {"Zn": {"coordination": 5.8, "bond_A": 2.116, "bader_charge_e": 1.34}, "Al": {"coordination": 5.9, "bond_A": 1.937, "bader_charge_e": 2.58}, "O": {"coordination": 5.5, "bond_A": 2.092, "bader_charge_e": -1.39}}}, "r²SCAN": {"a_A": 4.242}, "PBEsol": {"a_A": 4.241}, "LDA": {"a_A": 4.19}, "gap_eV": {"r²SCAN+rVV10": 1.81, "r²SCAN": 1.8, "PBEsol": 1.11, "LDA": 1.35, "HSE06": 3.04}, "last_filled_and_first_empty_levels'_shifts_from_the_wurtzite_phase_eV": {"HSE06": [-0.23, 0.33]}, "lowest_sites_found": [{"what": "cation vacancy", "bonded_sites": ["O", "O", "O", "O", "O", "O"], "nearest_dopant_A": 3.0, "nearest_vacancy_A": 5.2}, {"what": "cation vacancy", "bonded_sites": ["O", "O", "O", "O", "O", "O"], "nearest_dopant_A": 3.0, "nearest_vacancy_A": 5.2}]}, "zinc blende": {"search": "PET-MAD relaxed 171 starts, of which 171 kept this phase, and r²SCAN+rVV10 refined 14.", "r²SCAN+rVV10": {"a_A": 4.517, "volume_per_cation_site_A3": 23.04, "by_element": {"Zn": {"coordination": 3.9, "bond_A": 1.962, "bader_charge_e": 1.28}, "Al": {"coordination": 3.9, "bond_A": 1.776, "bader_charge_e": 2.56}, "O": {"coordination": 3.7, "bond_A": 1.936, "bader_charge_e": -1.34}}}, "r²SCAN": {"a_A": 4.532}, "PBEsol": {"a_A": 4.527}, "LDA": {"a_A": 4.471}, "gap_eV": {"r²SCAN+rVV10": 1.08, "r²SCAN": 1.12, "PBEsol": 0.63, "LDA": 0.71, "HSE06": 2.3}, "last_filled_and_first_empty_levels'_shifts_from_the_wurtzite_phase_eV": {"HSE06": [0.06, -0.12]}, "lowest_sites_found": [{"what": "cation vacancy", "bonded_sites": ["O", "O", "O", "O"], "nearest_dopant_A": 3.2, "nearest_vacancy_A": 4.5}, {"what": "cation vacancy", "bonded_sites": ["O", "O", "O", "O"], "nearest_dopant_A": 3.2, "nearest_vacancy_A": 4.5}]}}, "r²SCAN+rVV10_structure_of_the_wurtzite_phase": {"cell_A": [[9.645, 0.0, 0.0], [0.0, 11.137, 0.0], [0.0, 0.0, 10.3]], "fractional_positions": {"Zn": "0.0006 0.9998 0.0009; 0.1685 0.2487 0.0023; 0.9987 0.1681 0.2506; 0.1703 0.4168 0.2533; 0.9984 0.0020 0.4976; 0.1709 0.2471 0.4997; 0.9996 0.1655 0.7500; 0.1646 0.4143 0.7507; 0.0005 0.4991 0.0039; 0.1688 0.7514 0.0034; 0.0011 0.6690 0.2533; 0.1700 0.9192 0.2524; 0.0017 0.5034 0.4989; 0.1708 0.7499 0.5027; 0.9990 0.6678 0.7542; 0.1682 0.9173 0.7491; 0.3352 0.0012 0.9994; 0.4994 0.2505 0.9906; 0.3411 0.1663 0.2556; 0.4997 0.4121 0.2589; 0.3375 0.1681 0.7416; 0.3324 0.5012 0.0029; 0.5002 0.7511 0.9960; 0.3393 0.6660 0.2616; 0.5015 0.9130 0.2566; 0.3358 0.6697 0.7476; 0.5011 0.9115 0.7406; 0.6646 0.0014 0.9962; 0.8324 0.2490 0.9983; 0.6636 0.1663 0.2535; 0.8326 0.4166 0.2535; 0.6591 0.0013 0.4966; 0.8275 0.2485 0.4992; 0.6633 0.1693 0.7401; 0.8336 0.4169 0.7493; 0.6653 0.5000 0.9992; 0.8323 0.7507 0.9989; 0.8297 0.9173 0.2514; 0.6620 0.5003 0.4978; 0.8262 0.7491 0.5004; 0.6626 0.6676 0.7473; 0.8315 0.9167 0.7478", "Al": "0.3346 0.0001 0.4974; 0.5002 0.4158 0.7461; 0.3360 0.4990 0.5011; 0.6682 0.6642 0.2516", "O": "0.9999 0.9976 0.1931; 0.1698 0.2505 0.1934; 0.0008 0.1690 0.4406; 0.1816 0.4200 0.4508; 0.0007 0.9988 0.6893; 0.1664 0.2500 0.6908; 0.0012 0.1666 0.9416; 0.1676 0.4169 0.9399; 0.0019 0.5003 0.1956; 0.1712 0.7506 0.1954; 0.0007 0.6705 0.4426; 0.1795 0.9200 0.4478; 0.0013 0.5011 0.6912; 0.1661 0.7488 0.6940; 0.0008 0.6668 0.9459; 0.1678 0.9171 0.9391; 0.3367 0.9980 0.1885; 0.5007 0.2536 0.1820; 0.3165 0.1461 0.4395; 0.4870 0.4342 0.4428; 0.3331 0.0012 0.6730; 0.4992 0.2644 0.7113; 0.3320 0.1661 0.9351; 0.4977 0.4232 0.9215; 0.3364 0.5000 0.1905; 0.5153 0.7405 0.1950; 0.3148 0.6449 0.4458; 0.4845 0.9309 0.4412; 0.3470 0.4908 0.6800; 0.4993 0.7468 0.6993; 0.3325 0.6657 0.9410; 0.4987 0.9167 0.9360; 0.6645 0.9975 0.1868; 0.8323 0.2528 0.1884; 0.6756 0.1616 0.4359; 0.8352 0.4182 0.4440; 0.6660 0.0012 0.6897; 0.8353 0.2516 0.6915; 0.6671 0.1676 0.9359; 0.8325 0.4184 0.9410; 0.6651 0.5113 0.1922; 0.8199 0.7423 0.1932; 0.6839 0.6562 0.4187; 0.8335 0.9152 0.4410; 0.6532 0.4924 0.6942; 0.8321 0.7473 0.6914; 0.6675 0.6654 0.9412; 0.8340 0.9164 0.9402"}}, "run_times": ["one phase's search with PET-MAD, and its r²SCAN+rVV10 relaxations in our DFT code, 6 runs (94 atoms): 386 to 1,337 s each on 8 vCPUs (AMD EPYC 9755, Intel Xeon).", "one route's r²SCAN+rVV10 relaxations and elastic bands in our DFT code, with starts and steps from PET-MAD (94 atoms): 660 s on 8 vCPUs (AMD EPYC 9755).", "r²SCAN+rVV10 single points in our DFT code, with a search for lower electronic states and Bader charges (94 atoms): 679 s on 8 vCPUs (AMD EPYC 9755).", "the phases, bands and saddle relaxed again in r²SCAN, in our DFT code, with steps from PET-MAD (94 atoms): 874 s on 8 vCPUs (AMD EPYC 9755).", "r²SCAN single points in our DFT code, with a search for lower electronic states (94 atoms): 185 s on 8 vCPUs (AMD EPYC 9755).", "the phases, bands and saddle relaxed again in PBEsol, in our DFT code, with steps from PET-MAD (94 atoms): 372 s on 8 vCPUs (AMD EPYC 9755).", "PBEsol single points in our DFT code, with a search for lower electronic states (94 atoms): 251 s on 8 vCPUs (AMD EPYC 9755).", "the phases, bands and saddle relaxed again in LDA, in our DFT code, with steps from PET-MAD (94 atoms): 328 s on 8 vCPUs (AMD EPYC 9755).", "LDA single points in our DFT code, with a search for lower electronic states (94 atoms): 91 s on 8 vCPUs (AMD EPYC 9755).", "HSE06 single points in our DFT code, with a search for lower electronic states (94 atoms): 46 s on one H100."]}